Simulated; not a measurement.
{"formula": "YAl2Ge", "space_group": "P4/mmm", "property": "relaxed structure and formation energy", "method": {"name": "r²SCAN", "program": "dft", "known_error": "On alloys and other crystals with few anions or none in our tests, it missed measured formation enthalpies by 0.05 eV per atom and volumes by 1.5% on average. Its competing phases and elements may have used any of our builds. Put on one zero, their energies agreed within 0.13 meV per atom in nine of ten, but about one magnetic run in fifty ended in another state."}, "notes": ["A learned potential took the relaxation's first steps, and DFT finished it. No distortion of lower symmetry was looked for, except any that an order of spins or orbitals brings, so the crystal may be unstable against one.", "The hull is built from a list of measured and predicted phases of these elements, in the same method. Most of those were relaxed by a learned potential and then loosely by DFT, which in a few left the potential's cell as it was.", "In our tests the cohesive energies of 22 transition metals missed by 0.4 eV per atom on average, and a compound carries its elements' errors in proportion.", "The states at the Fermi level are averaged over about 0.1 eV.", "The formation energy is relative to hcp Y (ferromagnetic in r²SCAN, unlike the real metal; the moments lower that metal by about 40 meV per Y atom), fcc Al and diamond Ge.", "Our list of phases has no other structure of this formula, so none was compared."], "structure": {"cell": {"a": 4.156, "c": 4.495}, "sites": [["Y", "1a", 0, 0, 0], ["Al", "2e", 0, 0.5, 0.5], ["Ge", "1c", 0.5, 0.5, 0]], "relaxed_in": "r²SCAN", "before_relaxation": {"source": "a calculated one from the Alexandria database", "space_group": "P4/mmm", "cell": {"a": 4.228, "c": 4.386}, "sites": [["Y", "1a", 0, 0, 0], ["Al", "2e", 0, 0.5, 0.5], ["Ge", "1c", 0.5, 0.5, 0]]}}, "values": {"formation_energy_eV_per_atom": -0.41, "energy_above_hull_meV_per_atom": 133, "cohesive_energy_eV_per_atom": 4.21, "band_gap_eV": 0.0, "states_at_fermi_level_per_eV_per_atom": 0.33, "unenhanced_sommerfeld_coefficient_mJ_per_K2_per_mol_of_atoms": 0.79, "density_g_per_cm3": 4.61, "volume_Å3_per_atom": 19.4, "magnetic_order": "none", "dimensions_of_bonding": 3, "is_polar": false, "nearest_neighbours_Å": {"Al–Al": 2.94, "Y–Ge": 2.94}, "neighbours": {"Y": "4 Ge at 2.94 Å and 8 Al at 3.06 Å [cuboctahedron]", "Al": "4 Al at 2.94 Å, 4 Y at 3.06 Å and 4 Ge at 3.06 Å [cuboctahedron]", "Ge": "4 Y at 2.94 Å and 8 Al at 3.06 Å [cuboctahedron]"}, "lowest_mixture_of_other_formulas": [{"formula": "YAlGe", "space_group": "Cmcm", "share_of_atoms": 0.75, "formation_energy_eV_per_atom": -0.724, "structure_is_from": "the Materials Project"}, {"formula": "Al", "share_of_atoms": 0.25}], "energy_above_that_mixture_meV_per_atom": 133}, "notes_on_the_results": {"notes": ["No moments survive from a start with parallel spins."]}, "run_times": {"relaxation_and_ground_state": ["The learned potential PET-MAD, first guess at the structure, which DFT may not use (4 atoms): 14 s on 4 vCPUs (AMD EPYC).", "r²SCAN single point, 3 runs (4 atoms): from 5 s (392 k-points, light settings) to 8 s (108 k-points, spin-polarised) on 4 vCPUs (Intel Xeon), summing to 19 s.", "r²SCAN relaxation (4 atoms, 490 k-points, 7 steps): 10 s on 4 vCPUs (Intel Xeon).", "r²SCAN relaxation (4 atoms, 2,560 k-points, 5 steps): 9 s on 16 vCPUs (Intel Xeon).", "r²SCAN single point with band energies (4 atoms, 588 k-points, bands at 249 k-points): 9 s on 4 vCPUs (Intel Xeon).", "Together these used 5.9 vCPU-minutes."]}}